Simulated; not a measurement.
{"formula": "NdHO", "space_group": "P4/nmm", "property": "Raman spectrum", "method": {"name": "harmonic modes at Γ, from force constants, Born charges and Raman tensors by perturbation theory in r²SCAN, with Placzek's formula for a powder's areas at 532 nm and 300 K, off resonance", "program": "Our DFT code, with our own scripts for the modes, their symmetries and their areas", "known_error": "In our tests on 40 insulators, half of 110 measured Raman lines were met within 1.4%, and nine in ten within 7%; the line of largest area was the one that is measured strongest in 8 of 10 crystals (whose spectra we took from memory), and no efficiency was set against a measured one."}, "notes": ["Strongest means of largest area. Widths aren't calculated, and a narrow line may stand taller.", "Only a few kinds of bond are examined in naming a mode's motion, so it may also stretch others.", "Our tests of these vibrations against measurement had no crystal with a partly filled 4f shell in the core.", "The remaining notes are on the crystal's structure and ground state.", "A real form can lie above another if it is made at high pressure or temperature. DFT can also misrank two forms, as r²SCAN puts rutile above anatase, and hcp Co above bcc.", "Nd is calculated as trivalent, with its 4f electrons held in the core, so their moment and levels are left out. Its PAW file is pslibrary's, regenerated with an added f projector that was set by agreement with VASP.", "The gap in r²SCAN is usually too narrow, but the 4f levels that are left out, above all Pr's and Tb's, can really lie inside a wide gap, and make the real one narrower still."], "caution": "Some of these results are doubtful; see the notes after them.", "values": {"lines_allowed_by_symmetry": 20, "strongest_line_cm-1": 1048, "strongest_line_percent_of_area": 27, "strongest_line_efficiency_1e-9_per_cm_per_sr": 190, "total_efficiency_1e-9_per_cm_per_sr": 710, "lines": [{"frequency_cm-1": 98, "symmetry": "Eg", "area_percent_of_strongest": 3, "kinetic_energy_and_motion": "Nd 97%"}, {"frequency_cm-1": 131, "symmetry": "B1g", "area_percent_of_strongest": 2, "kinetic_energy_and_motion": "Nd 96%"}, {"frequency_cm-1": 139, "symmetry": "A1g", "area_percent_of_strongest": 5, "kinetic_energy_and_motion": "Nd 96%"}, {"frequency_cm-1": 171, "symmetry": "Eg", "area_percent_of_strongest": 2, "kinetic_energy_and_motion": "Nd 96%"}, {"frequency_cm-1": 306, "symmetry": "B1g", "area_percent_of_strongest": 41, "kinetic_energy_and_motion": "O 94%; stretches Nd–O"}, {"frequency_cm-1": 344, "symmetry": "B1g", "area_percent_of_strongest": 8, "kinetic_energy_and_motion": "O 97%; stretches Nd–O"}, {"frequency_cm-1": 345, "symmetry": "Eg", "area_percent_of_strongest": 17, "kinetic_energy_and_motion": "O 96%; stretches Nd–O"}, {"frequency_cm-1": 359, "symmetry": "Eg", "area_percent_of_strongest": 3, "kinetic_energy_and_motion": "O 97%; stretches Nd–O"}, {"frequency_cm-1": 391, "symmetry": "A1g", "area_percent_of_strongest": 14, "kinetic_energy_and_motion": "O 92%; stretches Nd–O"}, {"frequency_cm-1": 456, "symmetry": "Eg", "area_percent_of_strongest": 59, "kinetic_energy_and_motion": "O 94%; stretches Nd–O"}, {"frequency_cm-1": 470, "symmetry": "B2g", "area_percent_of_strongest": 2, "kinetic_energy_and_motion": "O 98%; stretches Nd–O"}, {"frequency_cm-1": 478, "symmetry": "A1g", "area_percent_of_strongest": "<1", "kinetic_energy_and_motion": "O 96%; stretches Nd–O"}, {"frequency_cm-1": 733, "symmetry": "B1g", "area_percent_of_strongest": 7, "kinetic_energy_and_motion": "H 97%; stretches Nd–H"}, {"frequency_cm-1": 830, "symmetry": "Eg", "area_percent_of_strongest": 35, "kinetic_energy_and_motion": "H 97%; stretches Nd–H"}, {"frequency_cm-1": 985, "symmetry": "A1g", "area_percent_of_strongest": 2, "kinetic_energy_and_motion": "H 95%; stretches Nd–H"}, {"frequency_cm-1": 998, "symmetry": "B1g", "area_percent_of_strongest": 57, "kinetic_energy_and_motion": "H 99%; stretches Nd–H"}, {"frequency_cm-1": 1013, "symmetry": "Eg", "area_percent_of_strongest": 3, "kinetic_energy_and_motion": "H 97%; stretches Nd–H"}, {"frequency_cm-1": 1048, "symmetry": "Eg", "area_percent_of_strongest": 100, "kinetic_energy_and_motion": "H 99%; stretches Nd–H"}, {"frequency_cm-1": 1080, "symmetry": "A1g", "area_percent_of_strongest": 7, "kinetic_energy_and_motion": "H 97%; stretches Nd–H"}, {"frequency_cm-1": 1089, "symmetry": "B2g", "area_percent_of_strongest": "<1", "kinetic_energy_and_motion": "H 98%; stretches Nd–H"}], "optical_modes_by_where_symmetry_allows_them": {"Raman": "5A1g + 5B1g + 2B2g + 8Eg", "infrared": "7A2u + 10Eu", "neither Raman nor infrared": "3A1u + 2A2g + 4B1u + 5B2u"}, "mean_electronic_permittivity": 4.59}, "structure": {"origin_choice": 2, "cell": {"a": 7.894, "c": 5.575}, "sites": [["Nd", "2a", 0.75, 0.25, 0], ["Nd", "2c", 0.25, 0.25, 0.0538], ["Nd", "4e", 0, 0, 0.5], ["O", "8i", 0.25, 0.5147, 0.2561], ["H", "8i", 0.25, 0.0206, 0.7529]], "relaxed_in": "r²SCAN", "starting_structure": "a calculated one from the Materials Project"}, "ground_state": {"method": "r²SCAN", "program": "our DFT code", "energy_above_hull_meV_per_atom": 25, "magnetic_order_without_4f_moments": "none"}, "notes_on_the_results": {"notes": ["With a least direct gap of only 2.82 eV in r²SCAN, the Raman strengths are rough, and in our test a gap of 1.2 eV gave ZnO the wrong strongest line. They grow fast as a gap narrows, so any error in the gap shows in them, and a laser of 2.33 eV that is near the real gap, or above it, gives other strengths, by resonance.", "A separate calculation of its harmonic spectrum, by frozen waves, found no imaginary mode at its own wavevectors.", "The remaining notes are on the crystal's structure and ground state.", "The crystal lies 25 meV per atom above another structure of this formula, one from our own calculations in space group P-62m."]}, "run_times": {"this_property": ["Our DFT code, r²SCAN DFPT Γ-point phonons, permittivity and Born charges with their ground state (24 atoms, 48 k-points): 6.1 min on 16 vCPUs (AMD EPYC).", "Our DFT code, r²SCAN DFPT Raman tensors and χ⁽²⁾ with their ground state (24 atoms, 36 k-points, 288-point k-mesh for the field's response in a reduced basis): 24 min on 16 vCPUs (Intel Xeon).", "Together these used 7.9 vCPU-hours."]}}